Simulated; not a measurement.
{"material": "amorphous Ti₅₁Ta₂₄Te₂₅ oxide", "nominal_atomic_percent": {"O": 67.95, "Ta": 7.69, "Te": 8.01, "Ti": 16.35}, "how_its_cells_were_made": "The learned potential PET-MAD-S 1.6 cooled 6 melts of about 102 atoms (starting temperature 3000 to 4100 K) at 66 to 90 K/ps, with its pressure corrected to DFT's, to 45% of their starting temperature, and then to 300 K in a few ps. VASP, in r²SCAN+rVV10 without spin, then relaxed each glass's atoms and volume at 0 K. Springs kept the hot anions from pairing. So fast a quench leaves more disorder than a real glass has, and the composition may really crystallise or unmix.", "cell": "Number 4 of 6. One cell's values scatter about the glass's.", "atoms_in_the_cell": {"O": 68, "Ta": 8, "Te": 8, "Ti": 16}, "structure": {"method": "A learned potential's quench, last relaxed in r²SCAN+rVV10 by our DFT code.", "cubic_cell_side_angstrom": 10.855, "positions_angstrom": {"O": [[3.59, 1.83, 7.87], [6.13, 1.43, 6.21], [1.2, 3.47, 8.23], [3.28, 5.1, 7.52], [9.39, 5.87, 5.88], [10.2, 2.62, 3.26], [10.57, 3.18, 10.53], [9.46, 4.79, 8.06], [0.78, 7.88, 10.39], [5.05, 7.33, 2.86], [10.52, 0.09, 3.73], [6.12, 2.66, 0.36], [5.34, 3.85, 6.39], [1.99, 0.83, 2.68], [4.64, 7.85, 9.82], [3.51, 3.69, 0.92], [10.11, 8.62, 2.51], [6.18, 5.46, 0.81], [9.44, 8.41, 5.64], [2.35, 5.58, 10.06], [5.01, 9.6, 1.05], [2.5, 7.77, 8.15], [2.02, 1.63, 10.45], [7.81, 7.09, 3.3], [0.51, 5.63, 1.31], [8.44, 4.46, 0.25], [0.98, 6.76, 6.3], [5.04, 4.47, 9.21], [9.74, 2.29, 7.82], [0.22, 4.43, 5.04], [7.14, 8.66, 8.85], [7.06, 5.93, 6.52], [9.03, 9.37, 0.07], [2.78, 5.6, 3.06], [8.17, 3.39, 5.73], [6.99, 7.82, 1.03], [3.07, 9.53, 3.25], [0.7, 10.07, 0.97], [0.08, 2.06, 5.78], [7.37, 2.98, 8.78], [6.26, 9.19, 6.42], [2.59, 3.41, 5.69], [5.58, 10.5, 4.08], [9.01, 4.84, 2.57], [10.08, 9.22, 8.57], [3.33, 7.0, 0.97], [1.24, 3.39, 1.72], [1.28, 0.33, 8.52], [8.49, 10.85, 5.0], [7.12, 0.37, 10.09], [7.35, 2.07, 3.64], [4.84, 7.01, 7.25], [2.49, 9.6, 10.01], [1.49, 7.88, 2.48], [7.06, 5.68, 8.89], [6.27, 4.92, 3.94], [4.24, 1.35, 1.97], [3.12, 0.78, 5.31], [4.51, 0.84, 10.37], [7.91, 0.22, 7.71], [8.06, 10.47, 2.38], [9.21, 6.94, 0.83], [0.82, 9.05, 4.73], [10.08, 0.49, 9.92], [4.38, 10.05, 8.14], [4.79, 2.36, 4.29], [3.35, 7.33, 5.05], [8.85, 2.0, 1.39]], "Ta": [[9.79, 3.7, 6.45], [0.13, 2.01, 9.15], [2.4, 5.17, 1.28], [3.93, 0.4, 3.67], [9.95, 3.55, 1.5], [1.07, 9.85, 2.76], [6.7, 4.18, 10.33], [3.21, 0.36, 9.07]], "Te": [[6.54, 1.36, 8.38], [10.28, 10.2, 5.57], [6.29, 6.77, 4.34], [5.92, 0.74, 0.84], [8.51, 6.38, 7.7], [2.86, 3.99, 9.03], [10.6, 7.01, 4.89], [1.11, 2.87, 4.41]], "Ti": [[8.49, 9.9, 9.23], [2.55, 2.08, 1.26], [0.08, 7.43, 1.16], [3.19, 7.44, 3.27], [3.94, 2.38, 6.05], [2.78, 6.74, 6.73], [8.83, 1.19, 3.07], [8.44, 8.88, 1.68], [5.2, 7.89, 0.83], [0.44, 9.87, 9.85], [5.49, 8.57, 8.07], [6.43, 3.19, 4.77], [5.54, 5.28, 7.58], [2.73, 7.71, 9.95], [7.89, 5.91, 1.54], [6.74, 10.67, 5.56]]}}, "density": {"method": "The volume that VASP's r²SCAN+rVV10 gave after the learned potential's quench.", "known_error": "It was 4% from the measured density (root mean square) in 45 oxide glasses and dense films.", "g_per_cm3": 5.61}, "thermal_conductivity": {"method": "Calculated by the harmonic theory of Allen and Feldman, in r²SCAN+rVV10 without spin, by our plane-wave PAW DFT code. That relaxed the cell's atoms again at its volume, to 0.003 eV/Å, and found its force constants by perturbation theory, at 500 eV and Γ. They were interpolated to 4×4×4 wavevectors, with the long-ranged forces of the Born charges. A mode's diffusivity sums its couplings to the others by the heat flux, and we gave that sum's delta function a Gaussian's standard deviation of 1.1 meV, which is four spacings of the lower half of the modes. The modes have Bose–Einstein statistics, and the structure is frozen at every temperature. Anharmonicity, the long free paths of sound waves, any electrons' heat and a film's interfaces are left out.", "known_error": "It usually reads low, and it failed its check on films. For about 55 bulk oxide glasses at room temperature, it gave a median 0.8 of the measured value, and 0.65 to 1.1 for eight in ten. About a quarter of those were measured as diffusivities, which we multiplied by our own heat capacities. For 19 oxide and nitride films the median was 0.8 too, but that range was 0.5 to 1.6, and it predicted the changes between one laboratory's films no better than assuming none. In–Zn and In–Ga–Zn oxides read 0.45 to 0.75, and no oxide of Hf or Zr could be checked. Other temperatures are nearly unchecked, and the cold values can be much lower still, as Si₃N₄'s was at 100 K.", "at_300_k_w_per_m_k": 0.808, "along_x_y_and_z_at_300_k_w_per_m_k": [0.82, 0.829, 0.774], "by_temperature_w_per_m_k": {"100 K": 0.377, "150 K": 0.536, "200 K": 0.655, "250 K": 0.743, "300 K": 0.808, "400 K": 0.89, "500 K": 0.938, "600 K": 0.966}}, "dielectric_response": {"method": "Perturbation theory in r²SCAN+rVV10 by our DFT code, on a shifted 2×2×2 mesh, with the ions' part from the harmonic modes at Γ. One soft mode can dominate that part in a cell.", "known_error": "These weren't themselves checked against measurements. In 356 oxide cells both constants were a median 2% above those of a method in VASP, whose static constant erred by about 25% against measured oxides. That one was 1.6 to 1.8 times too high for five of nine films with much La or Zr, and only 0.4 to 0.6 of the four highest measured constants, those of Nb₂O₅, SrTa₂O₆, LaLuO₃ and a bismuth borate.", "electronic_dielectric_constant": 5.09, "static_dielectric_constant": 25.2, "mean_born_charges_e": {"O": -2.54, "Ta": 6.22, "Te": 4.75, "Ti": 5.3}}, "run_times": ["r²SCAN+rVV10 relaxation, perturbation theory with a field and Allen–Feldman sums in our DFT code (100 atoms): 606 s on 16 vCPUs (AMD EPYC)."]}